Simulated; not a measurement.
{"formula": "Mg3Fe4Mo6O24", "space_group": "P-1", "property": "effective masses", "method": {"name": "r²SCAN+U without spin–orbit coupling or phonons, as the bare bands' conductivity masses, averaged over each edge's carriers at 300 K", "program": "The DFT code and BoltzTraP2 26.3.1"}, "notes": ["A carrier's mass is the harmonic mean over directions.", "The distance to the next band is the least at one k-point, among the states within 0.1 eV of the edge.", "The moments are held in their order, which a real crystal may have lost at 300 K. Another order, even of nearly the same energy, can halve or double a heavy mass.", "Values are capped at 50 mₑ. A heavier mass is only rough, and the interpolation's noise can make it far too light.", "These masses can depend strongly on the U, and with the same U two codes differed by a quarter in one of our tests. Real carriers in such a crystal may hop as small polarons, which are left out.", "The remaining notes are on the crystal's structure and ground state.", "The gap in r²SCAN+U may be too narrow, but a U on Mo or W can also open a gap in a crystal that is really a metal.", "r²SCAN+U can choose the wrong magnetic order, or give one to a crystal that really has none."], "caution": "Some of these results are doubtful; see the notes after them.", "structure": {"cell": {"a": 7.327, "b": 7.96, "c": 9.145, "alpha": 103.52, "beta": 104.39, "gamma": 101.13}, "sites": [["Mg", "1a", 0, 0, 0], ["Mg", "2i", 0.2529, 0.7983, 0.2247], ["Fe", "2i", 0.0675, 0.7026, 0.499], ["Fe", "2i", 0.3991, 0.4495, 0.1212], ["Mo", "2i", 0.091, 0.5675, 0.8629], ["Mo", "2i", 0.2351, 0.1795, 0.7728], ["Mo", "2i", 0.4043, 0.2576, 0.438], ["O", "2i", 0.0023, 0.2595, 0.7211], ["O", "2i", 0.0397, 0.5785, 0.6582], ["O", "2i", 0.1288, 0.7983, 0.9847], ["O", "2i", 0.1544, 0.5254, 0.1117], ["O", "2i", 0.1537, 0.9578, 0.6595], ["O", "2i", 0.2286, 0.1706, 0.9662], ["O", "2i", 0.2389, 0.2713, 0.5526], ["O", "2i", 0.2791, 0.0628, 0.2776], ["O", "2i", 0.326, 0.4958, 0.8849], ["O", "2i", 0.3669, 0.7728, 0.4645], ["O", "2i", 0.4344, 0.4274, 0.3442], ["O", "2i", 0.4919, 0.2391, 0.7987]], "relaxed_in": "r²SCAN+U (U = 2.5 eV on Fe and 2.7 eV on Mo)", "starting_structure": "a calculated one from the Materials Project"}, "values": {"electron_mass_mₑ": 9.0, "electron_masses_by_direction_mₑ": {"at 3° from b": 4.6, "at 7° from [10−1]": 9.1, "at 25° from [101]": "over 50"}, "electron_density_of_states_mass_mₑ": 7.1, "effective_density_of_conduction_states_at_300_K_per_cm3": 4.7e+20, "distance_to_the_next_conduction_band_of_its_spin_eV": 0.0, "hole_mass_mₑ": 32, "hole_masses_by_direction_mₑ": {"at 10° from [111]": 17, "at 15° from b": 34, "at 14° from [10−1]": "over 50"}, "hole_density_of_states_mass_mₑ": 12, "effective_density_of_valence_states_at_300_K_per_cm3": 1e+21, "distance_to_the_next_valence_band_of_its_spin_eV": 0.0}, "ground_state": {"method": "r²SCAN+U", "program": "dft", "energy_above_hull_meV_per_atom": 75, "magnetic_order": "antiferromagnetic"}, "notes_on_the_results": {"notes": ["Electrons: 4.64 mₑ at 3° from b, 9.10 at 7° from [10−1] and 110 at 25° from [101], with a harmonic mean of 8.96. Their density-of-states mass, with all bands and valleys, is 7.05 mₑ. At the edge's own wavevector, the next band of its spin lies 0.07 eV higher. Among the states within 0.1 eV of the edge, that vertical distance falls to zero.", "Holes: 16.8 mₑ at 10° from [111], 33.7 at 15° from b and 270 at 14° from [10−1], with a harmonic mean of 32.3. Their density-of-states mass, with all bands and valleys, is 11.7 mₑ. At the edge's own wavevector, the next band of its spin lies 0.10 eV lower. Among the states within 0.1 eV of the edge, that vertical distance falls to zero.", "The magnetic cell is twice as large as the crystal's primitive cell. That folds the bands, so the next band can be the same one, brought from another wavevector.", "The remaining notes are on the crystal's structure and ground state.", "The crystal's relaxation moved far from the starting structure.", "A U works against bonds between atoms of Mo or W, and favours moments in their place. In this crystal, atoms of Mo or W have moments, and their polyhedra share edges or faces. Not all such neighbours really bond. But if these do, their moments, their couplings and the gap may be false, and a form with shorter bonds may be more stable. An oxide may also seem much more stable than it is: of 36 with such moments, the U lowered the energy above the hull in 28, and by over 100 meV per atom in 11."], "on_the_method": {"known_error": "We have no test on magnets or on bands as narrow as its electrons' and holes', whose masses depend strongly on the functional and the U, and whose real carriers often hop as small polarons."}}, "run_times": {"this_property": ["r²SCAN+U single point with band energies, 7 runs (74 atoms, 48 k-points, spin-polarised): from 99 s (bands at 36 k-points) to 7.9 min (bands at 118 k-points) on 16 vCPUs, summing to 32 min.", "BoltzTraP2, band interpolation and Boltzmann transport (74 atoms, 32 bands, 235 irreducible k-points): 5 s on 4 vCPUs (Intel Xeon).", "Together these used 8.6 vCPU-hours."]}}